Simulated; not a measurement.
{"property": "capture of carriers at a defect's level", "host": "diamond", "formula": "C", "space_group": "Fd-3m", "defect": "Mg on a site of C next to Mg on a site of C", "symbol": "Mg_C–Mg_C", "level": "(0/-1)", "series": ["Capture at the levels of Mg_C–Mg_C in diamond", "Capture at the (0/-1) level of Mg_C in diamond, alone and with a neighbouring defect"], "method": "Every value is calculated by DFT, and not measured, in our plane-wave PAW DFT code. Each is under its method's name: the screened hybrid HSE06; DD-r²SCAN, which is r²SCAN with a share of 1/ε∞ = 0.173 of unscreened exact exchange; the middle-range hybrid HISS; or plain r²SCAN, whose gap is too narrow. The cell has 216 sites, on r²SCAN's lattice, with a shifted 2×2×2 k-mesh and smooth cutoffs centred on 390 eV (HSE06, DD-r²SCAN, HISS and r²SCAN). Each charge's start came from a search of many sites, shapes and spins in r²SCAN and HSE06, on an earlier build, or from further HSE06 relaxations that bettered it. HSE06 relaxed those starts. To find two states that a downhill path joins, one charge's structure is then given the other charge and relaxed. Each method relaxed both states at those spins, and followed each along the line through the minima, with closed shells kept unpolarised. Lower electronic states were searched for at both minima's structures, and not at the other points. The points take a looser SCF tolerance than the default, which moved a test's energy by under 0.2 meV. Where the carrier leaves its orbital on the defect, the difference of the two curves is extended as a straight line. Levels have Kumagai and Oba's correction (Phys. Rev. B 89, 195205), and count from that method's own band edges. Cross-sections follow Alkauskas, Yan and Van de Walle (Phys. Rev. B 90, 075202), on each method's anharmonic curves. All take HSE06's electron–phonon coupling with the bands within 26 meV of the edge, uncorrected for the cell's charge, and a point charge's Sommerfeld factor at HSE06's harmonic mean mass. That analysis is by our own code. There is no spin–orbit coupling, dispersion term, vibrational entropy or narrowing of the gap by vibrations.", "lab_check": {"result": "This kind missed most of the marks that were set before it was compared with measurements. Only its levels passed. The figures are HSE06's, mostly for Si, Ge and GaN, and no gate oxide or silicon nitride was checked.", "levels": "Passed in HSE06 and DD-r²SCAN, and missed in the other two. 55 of 57 were found, and missed by 0.13 eV on average (10% of the gap), and by up to 0.67. DD-r²SCAN's missed by 0.13, HISS's by 0.18 and r²SCAN's by 0.28. Differences within a host missed by 0.14 eV, which is 90% of their mean size, though those over 0.2 eV had the right sign in 93% of pairs. The only three in oxides (Ga₂O₃ and ZnO) were all about 0.4 eV too shallow (34 to 71% of their depth). HSE06's gaps of GaN and AlN are 8% too narrow, and the other hybrids' 5 to 16% too wide. Oxides' gaps may be further off.", "relaxation_energies": "Missed. 20 were too large by 0.17 eV on average (53% of the measured mean), as an offset and not a factor, and the other hybrids' were larger still. In GaN about 0.07 eV of that comes from how the measured ones are defined. Changes within a host were good to 28%, and those over 0.1 eV had the right sign in 96% of pairs. Ten phonon energies were 37% too low, largely as they leave out the ions beyond the cell.", "light": "Missed. All 16 energies were too low, by 0.45 eV on average (17%; DD-r²SCAN's missed by 12% and HISS's by 11%) and by up to 1.3 in ZnO, though changes over 0.2 eV within a host all had the right sign. Ten widths in GaN were within 11% on average, but their order was unreliable.", "cross_sections": "Missed badly. 30 of 44 got a value. The 16 that release under three times their relaxation energy were off by a median factor of 10, and by up to 10⁵. The other 14 were off by a median factor of about 6,000, and by up to 10¹⁰ or more, nearly all too low, as were all 7 at attractive centres.", "barriers": "Missed. The cross-sections' own had a value for only 11, which missed by 0.02 eV on average, or as much as their size. Of the 16 classical barriers on the curves, 8 were under 0.1 eV, and the rest were 0.12 to 2.3 eV. So a high barrier or a small cross-section here doesn't show that the real capture is slow."}, "known_error": "A random sample, of 69 levels of 25 defects, was repeated in HSE06 in a cell about twice as large, at one k-point. In gaps over 2 eV the levels moved by 0.3% of the gap on average, the relaxation energies by 1.5% of their mean and the barriers by 5% of theirs. In narrower gaps those were 1.3%, 7% and 27%, the last mostly in a few cases. Cross-sections typically moved under twofold, but at worst by over 10⁵ (in Ge). By the later, fuller set of those repeats, about one in nine distances between the minima, and one in seven Huang–Rhys factors, moved by 10% or more. Searching 26 crossings in all coordinates changed their barriers by about 20% of their mean, and lowered 5 by over 0.1 eV. In a small cell, VASP's HSE06 repeated 172 sums of the two relaxation energies to 0.3% of their mean in the wider gaps, and to 0.5% in the narrower. In one more it ended in another electronic state, and was 55% higher. A barrier that rests on an extended curve is rough. Searching 61 defects again, with three times the random moves, found a lower state at 7 of their 183 stable charges (4%).", "definitions": "Q is the mass-weighted distance along the straight line from the higher charge's minimum (x = 0) to the lower's (x = 1). A charge's relaxation energy is its energy at the other's structure above its own minimum. Its phonon energy is from the cell's curvature along Q about that minimum, and its Huang–Rhys factor counts the phonons in its relaxation. A barrier on the curves is the least classical energy at which the two states meet, with the carrier at its band's edge. Tunnelling or a crossing off the line can make a real activation energy far lower, and a repulsive centre's field adds to it. Marcus's is (released − λ)²/4λ, for the mean relaxation energy λ, where the two are within twofold. A capture is inverted if it releases more than the final charge's relaxation energy. Light's energies are vertical ones, between the level and that band's edge. They're given where they lie in the gap and both charges keep the carrier on the defect, and don't show that it glows. A width is at half height, for a Gaussian. It takes one vibration along the line for all those in the cell, and so is narrower than they would give wherever soft and stiff ones both take part. A cross-section is for direct capture by many phonons alone, into one final structure, and is the coefficient over √(3kT/m), with the density-of-states mass. It leaves out capture through excited or hydrogen-like states, other vibrations, Auger capture and light, so a real one can be far larger. The carrier is taken to be in its band, though many oxides trap holes by themselves. A host's atom between the sites, with an empty site beside it, has sometimes just swung aside by about 1 Å, with its bonds whole. A small v is a vacancy.", "notes_with_values_in_HSE06_unless_they_name_another_method": ["Some of these results are doubtful; see the notes after them."], "band_gap_eV": {"HSE06": 5.29, "DD-r²SCAN": 5.59, "HISS": 6.02, "r²SCAN": 4.36}, "level_above_valence_band_eV": {"HSE06": 2.4, "DD-r²SCAN": 2.54, "HISS": 2.72, "r²SCAN": 1.94}, "distance_between_the_minima_u½Å": {"HSE06": 0.48, "DD-r²SCAN": 0.49, "HISS": 0.54, "r²SCAN": 0.43}, "longest_move_of_an_atom_Å": {"HSE06": 0.06, "DD-r²SCAN": 0.06, "HISS": 0.07, "r²SCAN": 0.05}, "states": [{"charge": 0, "net_spin_μB": 2, "structure_in_HSE06": "One Mg lies 0.61 Å from a 4-fold site of C, with 6 C at 2.02 to 2.22 Å and 1 Mg at 2.08 Å. One Mg lies between the sites, with 9 C at 1.83 to 2.08 Å and 1 Mg at 2.08 Å. Those two atoms are 2.08 Å apart.", "relaxation_energy_eV": {"HSE06": 0.15, "DD-r²SCAN": 0.17, "HISS": 0.2, "r²SCAN": 0.13}, "phonon_energy_meV": {"HSE06": 75, "DD-r²SCAN": 76, "HISS": 76, "r²SCAN": 74}, "Huang_Rhys_factor": {"HSE06": 2.1, "DD-r²SCAN": 2.2, "HISS": 2.7, "r²SCAN": 1.7}}, {"charge": -1, "net_spin_μB": 1, "structure_in_HSE06": "One Mg lies 0.55 Å from a 4-fold site of C, with 8 C at 1.95 to 2.59 Å and 1 Mg at 2.10 Å. One Mg lies between the sites, with 9 C at 1.82 to 2.10 Å and 1 Mg at 2.10 Å. Those two atoms are 2.10 Å apart.", "relaxation_is_a_rough_one_from_an_extended_curve_in": "r²SCAN", "relaxation_energy_eV": {"HSE06": 0.16, "DD-r²SCAN": 0.18, "HISS": 0.21, "r²SCAN": 0.1}, "phonon_energy_meV": {"HSE06": 77, "DD-r²SCAN": 80, "HISS": 80, "r²SCAN": 76}, "Huang_Rhys_factor": {"HSE06": 2.1, "DD-r²SCAN": 2.3, "HISS": 2.7, "r²SCAN": 1.3}}], "electron_capture": {"reaction": "Mg_C–Mg_C(0) + e⁻ → Mg_C–Mg_C(-1)", "centre": "neutral", "energy_released_eV": {"HSE06": 2.89, "DD-r²SCAN": 3.05, "HISS": 3.29, "r²SCAN": 2.41}, "barrier_rests_on_an_extended_curve_in": "HSE06, DD-r²SCAN, HISS and r²SCAN", "barrier_on_the_curves_eV": {"HSE06": "over 2.5", "DD-r²SCAN": "over 2.5", "HISS": "over 2.5", "r²SCAN": "over 2.5"}, "Marcus's_barrier_eV": {"HSE06": "over 2.5", "DD-r²SCAN": "over 2.5", "HISS": "over 2.5", "r²SCAN": "over 2.5"}, "emitted_light_eV": {"HSE06": 2.73, "DD-r²SCAN": 2.87, "HISS": 3.08}, "its_width_at_0_K_eV": {"HSE06": 0.26, "DD-r²SCAN": 0.28, "HISS": 0.31}, "absorbed_light_that_frees_the_carrier_eV": {"HSE06": 3.05, "DD-r²SCAN": 3.22, "HISS": 3.5, "r²SCAN": 2.54}, "doubts_on_the_cross_section": "In HSE06 the capture releases over three times its relaxation energy, where one vibration gives far too little, and other routes usually take over.", "direct_multiphonon_cross_section_at_300_K_cm²": {"HSE06": "under 1e-24", "DD-r²SCAN": "under 1e-24", "HISS": "under 1e-24", "r²SCAN": "under 1e-24"}, "in_HSE06": {"coupling_eV_per_u½Å": 0.031, "coupling_taken_at": "Mg_C–Mg_C(-1)", "Sommerfeld_factor_at_300_K": 1.0}}, "hole_capture": {"reaction": "Mg_C–Mg_C(-1) + h⁺ → Mg_C–Mg_C(0)", "centre": "attractive", "energy_released_eV": {"HSE06": 2.4, "DD-r²SCAN": 2.54, "HISS": 2.72, "r²SCAN": 1.94}, "barrier_rests_on_an_extended_curve_in": "HSE06, DD-r²SCAN, HISS and r²SCAN", "barrier_on_the_curves_eV": {"HSE06": "over 2.5", "DD-r²SCAN": "over 2.5", "HISS": "over 2.5", "r²SCAN": "over 2.5"}, "Marcus's_barrier_eV": {"HSE06": "over 2.5", "DD-r²SCAN": "over 2.5", "HISS": "over 2.5", "r²SCAN": "over 2.5"}, "emitted_light_eV": {"HSE06": 2.25, "DD-r²SCAN": 2.37, "HISS": 2.52, "r²SCAN": 1.82}, "its_width_at_0_K_eV": {"HSE06": 0.25, "DD-r²SCAN": 0.27, "HISS": 0.29, "r²SCAN": 0.23}, "absorbed_light_that_frees_the_carrier_eV": {"HSE06": 2.56, "DD-r²SCAN": 2.72, "HISS": 2.94}, "doubts_on_the_cross_section": "In HSE06 the capture releases over three times its relaxation energy, where one vibration gives far too little, and other routes usually take over. The coupling is that of one of several orbitals of nearly the same energy, so the carrier's own may differ. An attractive centre often captures much faster through its hydrogen-like states.", "direct_multiphonon_cross_section_at_300_K_cm²": {"HSE06": "under 1e-24", "DD-r²SCAN": "under 1e-24", "HISS": "under 1e-24", "r²SCAN": "under 1e-24"}, "in_HSE06": {"coupling_eV_per_u½Å": 0.02, "coupling_taken_at": "Mg_C–Mg_C(0)", "Sommerfeld_factor_at_300_K": 16.0}}, "agreement_between_methods": {"the_level_lies": {"in the gap's lower half": "HSE06, DD-r²SCAN, HISS and r²SCAN"}, "the_lower_barrier_on_the_curves_is": {"neither, within 0.05 eV or both too high": "HSE06, DD-r²SCAN, HISS and r²SCAN"}, "the_electron's_capture_is": {"inverted": "HSE06, DD-r²SCAN, HISS and r²SCAN"}, "the_hole's_capture_is": {"inverted": "HSE06, DD-r²SCAN, HISS and r²SCAN"}, "range_of_λ_among_the_hybrids_as_percent_of_its_mean": 27}, "atoms_in_HSE06": {"orbital_that_takes_the_carrier": "By Löwdin's projections at x = 0.5 and one k-point, which can make like atoms differ, it has 33% on C8 (mostly p) and 33% on C7 (mostly p), and 7% on the half of the atoms that is furthest from the defect.", "bonds_and_near_distances_that_change_most_Å_from_0_to_-1": ["C8–Mg1 2.015 → 1.953", "C7–Mg1 2.015 → 1.954", "C1–Mg1 2.222 → 2.271", "C2–Mg1 2.222 → 2.270", "C10–Mg1 2.632 → 2.590", "C9–Mg1 2.632 → 2.590"], "columns": "atom | place at x = 0, in Å from the defect's middle | move to x = 1, in Å | moments at x = 0 and 1, in μB", "nearest_atoms": ["Mg1 | 0.60 -0.60 0.60 | 0.06 -0.01 0.02 | 0.12 0.06", "Mg2 | -0.60 0.60 -0.60 | 0.02 -0.02 0.02 | 0.01 0.00", "C1 | -0.92 -1.17 -0.92 | 0.00 -0.01 0.00 | 0.02 0.00", "C2 | -0.92 0.92 1.17 | 0.00 0.00 0.01 | 0.02 0.00", "C3 | 1.17 0.92 -0.92 | 0.01 0.00 0.00 | 0.02 0.01", "C4 | -1.79 -0.16 -1.79 | 0.01 0.00 0.00 | 0.00 0.00", "C5 | 0.16 1.79 -1.79 | 0.00 0.00 0.00 | 0.00 0.00", "C6 | -1.79 1.79 0.16 | 0.01 0.00 0.00 | 0.00 0.00", "C7 | 1.95 -1.95 -0.05 | -0.04 0.00 -0.01 | 0.36 0.08", "C8 | 1.95 0.05 1.95 | -0.04 0.01 0.00 | 0.36 0.08", "C9 | 2.77 0.85 0.96 | -0.01 0.00 0.02 | 0.03 0.01", "C10 | 2.77 -0.96 -0.85 | -0.01 -0.02 0.00 | 0.03 0.01"]}, "curves_in_HSE06": {"columns": "x | Q in u½Å | the cell's energy in eV above its own minimum, of Mg_C–Mg_C(0) | of Mg_C–Mg_C(-1). Brackets mark a point that the curve leaves out, as one charge's electrons are changing their state there or before it, and a dash one that wasn't obtained.", "points": ["-4.24 | -2.03 | 2.592 | –", "-3.08 | -1.48 | 1.393 | –", "-1.99 | -0.96 | 0.594 | –", "-0.95 | -0.46 | 0.138 | (0.346)", "0.00 | 0.00 | 0.000 | 0.162", "0.25 | 0.12 | 0.010 | 0.092", "0.50 | 0.24 | 0.039 | 0.041", "0.75 | 0.36 | 0.087 | 0.010", "1.00 | 0.48 | 0.154 | 0.000", "1.92 | 0.92 | 0.572 | 0.143", "2.89 | 1.39 | 1.279 | 0.605", "3.86 | 1.85 | 2.254 | 1.402", "4.88 | 2.34 | (3.543) | 2.597"]}, "host_crystal": {"primitive_cell_Å": ["0.0000 1.7799 -1.7799", "-1.7799 -1.7799 0.0000", "0.0000 1.7799 1.7799"], "supercell_matrix": [[-3, 0, 3], [-3, 0, -3], [-3, -6, -3]], "nearest_image_Å": 10.7, "means_over_directions_in_r²SCAN": {"optical_permittivity": 5.78, "static_permittivity": 5.78}, "masses_of_one_band_and_valley_in_HSE06": {"electron": {"density_of_states": 0.48, "harmonic_mean": 0.37}, "hole": {"density_of_states": 0.61, "harmonic_mean": 0.33}}}, "notes_on_the_results": {"notes_with_values_in_HSE06_unless_they_name_another_method": ["In Mg_C–Mg_C(0), Mg has left its site.", "In Mg_C–Mg_C(-1), Mg has left its site."]}, "run_times": ["HSE06 relaxation and search for lower electronic states in our DFT code, 3 runs (216 atoms): 27 to 49 s each on one H100.", "HSE06 in our DFT code: both charges' relaxations, the points of both curves, and the searches for lower electronic states (216 atoms): 300 s on one H100.", "HSE06 relaxation of the perfect supercell, and band edges in the primitive cell, in our DFT code (216 atoms): 9 s on one H200.", "HSE06 electron–phonon couplings with the band edges in our DFT code (216 atoms): 125 s on one H100.", "DD-r²SCAN in our DFT code: both charges' relaxations, the points of both curves, and the searches for lower electronic states (216 atoms): 241 s on one H100.", "DD-r²SCAN relaxation of the perfect supercell, and band edges in the primitive cell, in our DFT code (216 atoms): 15 s on one H200.", "HISS in our DFT code: both charges' relaxations, the points of both curves, and the searches for lower electronic states (216 atoms): 243 s on one H100.", "HISS relaxation of the perfect supercell, and band edges in the primitive cell, in our DFT code (216 atoms): 27 s on one H200.", "r²SCAN in our DFT code: both charges' relaxations, the points of both curves, and the searches for lower electronic states (216 atoms): 1,681 s on 32 vCPUs (AMD EPYC 9755).", "r²SCAN relaxation of the perfect supercell, and band edges in the primitive cell, in our DFT code (216 atoms): 27 s on 32 vCPUs (Intel Xeon)."]}